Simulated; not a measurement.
{"formula": "Na2PaSb2Se6", "space_group": "C2/m", "property": "refractive index and optical absorption", "method": {"name": "r²SCAN+rVV10 by independent particles, moved to HSE06's gap, without excitons, local fields, phonons or spin–orbit coupling", "program": "dft", "known_error": "We have no test on magnets, and in our tests on 54 other crystals with direct gaps over 1.2 eV, it missed the refractive index measured below the gap by 3% on average."}, "notes": ["Spin–orbit coupling, which is left out, splits a partly filled f shell, and may change the gap and this spectrum markedly.", "The onsets share the error of HSE06's gap. We have no test on such magnets, and in our tests on four magnetic dioxides of actinides HSE06 missed the measured gap by 0.3 eV on average.", "Coordinates of k are in the reciprocal axes of the conventional cell.", "The remaining notes are on the crystal's structure and ground state.", "Few compounds of Pa have been made, so a missing competing phase is likelier than usual.", "A partly filled 5f shell has several states in r²SCAN, and a calculation can end in one that is up to 0.1 eV per atom above the lowest, with another gap and another ranking of the magnetic orders.", "r²SCAN puts the filled 5f levels of protactinium too high and the empty ones too low, so the real gap may be much wider than r²SCAN's.", "With spin–orbit coupling a gap in r²SCAN+rVV10 is usually too narrow, so it needn't be nearer the real one than the gap without.", "r²SCAN+rVV10 can choose the wrong magnetic order, or give one to a crystal that really has none."], "caution": "Some of these results are doubtful; see the notes after them.", "structure": {"cell": {"a": 7.174, "b": 12.437, "c": 7.304, "beta": 109.89}, "sites": [["Na", "4g", 0, 0.1682, 0], ["Pa", "2c", 0, 0, 0.5], ["Sb", "4h", 0, 0.3307, 0.5], ["Se", "4i", 0.2482, 0, 0.2668], ["Se", "8j", 0.2452, 0.168, 0.7323]], "relaxed_in": "r²SCAN+rVV10", "starting_structure": "a calculated one from the Alexandria database"}, "values": {"refractive_index_at_long_wavelengths": 2.87, "electronic_permittivity": 8.24, "refractive_index_at_589_nm": 3.2, "refractive_index_at_589_nm_by_polarisation": {"perpendicular to the ab plane": 2.8, "along b": 3.35, "along a": 3.41}, "birefringence_at_long_wavelengths": 0.413, "birefringence_at_589_nm": 0.605, "abbe_number": null, "onset_of_direct_absorption_at_1_per_μm_eV": 1.75, "onset_above_band_gap_eV": 0.13, "onset_of_direct_absorption_at_10_per_μm_eV": 3.04, "direct_absorption_at_589_nm_per_μm": 0.64, "efficiency_of_an_ideal_solar_cell_0.5_μm_thick_by_direct_absorption_percent": 15.7}, "ground_state": {"method": "r²SCAN+rVV10", "program": "dft", "energy_above_hull_meV_per_atom": 45, "magnetic_order": "ferromagnetic", "kind_of_order_is_decided_in_this_method": false}, "notes_on_the_results": {"notes": ["Every transition is moved up by 0.87 eV, which makes the least direct gap 1.62 eV, as in HSE06. That is also its band gap.", "The transition across r²SCAN+rVV10's least direct gap, at the zone-boundary point k = (0.5, 0.5, −0.5), is forbidden or nearly so: its Kane energy 2|p|²/m is under 0.01 eV. The first transition at that point whose mean Kane energy is 1 eV or more lies 1.65 eV higher.", "Some polarisation reaches 1 per μm at 1.72 eV, but from 2.34 to 2.49 eV none does, and only at 2.95 eV do they all. The first polarisation lies along b and the last nearly perpendicular to the ab plane, 90° apart. In between, the strongest absorption falls back to 0.41 per μm, at 2.42 eV.", "Up to 9 eV, the mean ε₂, smoothed by 0.1 eV, has peaks of 0.30 at 1.8 eV, 19 at 4.2 eV and 6.4 at 8.0 eV.", "Light of 589 nm lies above the direct gap, so the index there is the real part of a complex one, which we haven't tested and which can change fast with the wavelength. The mean index rises by 0.3416 from 656 to 486 nm, for an Abbe number of 6.4, which doesn't count, since the crystal absorbs at or near those wavelengths.", "Sunlight (AM1.5G) offers 24.8 mA/cm² above the band gap of 1.62 eV, of which a film 500 nm thick on a mirror, with no reflection at its front, absorbs 13.1. With only the radiative loss of a perfect absorber with that gap, a film's efficiency would be 15.7%. That is as uncertain as the absorption near the edge.", "The shift exceeds the gap that it corrects, so the strength of the absorption near the edge is uncertain. Where that absorption is strong, the index is uncertain too, even at long wavelengths. In a magnet one shift for all transitions is crude, and those within an ion's own shell, which colour many such crystals, are missing. With Pa, spin–orbit coupling could lower the edge by anything from almost nothing to about 1.2 eV, and no value from this spectrum is corrected for that. If p, d or f levels of Pa and Sb form a band edge, spin–orbit coupling mixes them, which can brighten a weak or forbidden transition, though not one that parity forbids, and can shrink the spread between polarisations. r²SCAN+rVV10 misplaces the f levels of Pa, so the transitions from or to them are unreliable.", "A weaker band lies below the main absorption, and the onset at 1 per μm may be either's.", "The remaining notes are on the crystal's structure and ground state.", "The ground state's moments on protactinium are the spins alone, without the orbital moments that spin–orbit coupling brings. The real moments on protactinium, and their order, may be quite different, or they may vanish.", "The magnetic order is undecided, since the lowest states are too close to rank with confidence.", "The magnetic order is in doubt, since the runs that ranked the orders may have filled the orbitals differently."]}, "run_times": {"this_property": ["HSE06 single point with band energies, 2 runs (11 atoms, 3×3×3 k-mesh, bands at 8 k-points, spin-polarised): 4.2 to 11 min each on 16 vCPUs.", "PBEsol+U single point, 2 runs (11 atoms, 8 k-points, spin-polarised): 17 to 22 s each on 4 vCPUs (Intel Xeon).", "PBEsol+U search for the lowest filling of the orbitals (11 atoms, 8 k-points, spin-polarised, light settings): 22 s on 4 vCPUs (Intel Xeon).", "r²SCAN+rVV10 single point with independent-particle optics, 2 runs (11 atoms, 135 k-points, spin-polarised): 47 s (1 k-point for the optics, 30 empty bands) and 5.4 min (67 empty bands, k·p interpolation between the k-points) on 16 vCPUs.", "Together these used 5.7 vCPU-hours."]}}